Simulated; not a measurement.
{"formula": "Au2ZrSn", "space_group": "I4/mmm", "property": "Bader charges", "method": {"name": "r²SCAN, with Bader's analysis of the density", "program": "our DFT code", "known_error": "In our tests on over 100 crystals, our DFT code's and VASP's mean charges of an element differed by 0.01 e in the median, and by about 0.3 e at most, in perchlorates, where our DFT code's match a calculation with all the electrons."}, "notes": ["A Bader charge is not an oxidation state: in a salt it's usually smaller, and in an alloy it also counts how the atoms share the space.", "Our own script averages the atoms' charges, and gives any maximum of the density on a bond between two like atoms of a non-metal or metalloid to those atoms.", "Electrons between the atoms, as in an electride, count as an atom's unless the density has a maximum there.", "The values leave out spin–orbit coupling."], "values": {"mean_charges_e": {"Au": -0.85, "Zr": 1.64, "Sn": 0.06}, "mean_basin_volumes_Å3": {"Au": 22.2, "Zr": 14.4, "Sn": 20.5}}, "structure": {"cell": {"a": 4.296, "c": 8.577}, "sites": [["Au", "4d", 0, 0.5, 0.25], ["Zr", "2a", 0, 0, 0], ["Sn", "2b", 0, 0, 0.5]], "relaxed_in": "r²SCAN", "starting_structure": "a calculated one from the Alexandria database"}, "ground_state": {"method": "r²SCAN", "program": "our DFT code", "energy_above_hull_meV_per_atom": 97, "magnetic_order": "none"}, "run_times": {"this_property": ["Our DFT code, r²SCAN single point with Bader charges (4 atoms, 3,200 k-points): 22 s on 4 vCPUs (Intel Xeon)."]}}